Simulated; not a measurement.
{"material": "amorphous Fe₈₈B₁₂", "nominal_atomic_percent": {"B": 12.0, "Fe": 88.0}, "how_its_cells_were_made": "The learned potential PET-OMat-S 1.0 cooled 4 melts of about 100 atoms (starting temperature 2600 to 2700 K) at 70 to 75 K/ps, with its pressure corrected to DFT's, to 45% of their starting temperature, and then to 300 K in a few ps. VASP, in r²SCAN at one k-point, with collinear spin from a ferromagnetic start, then relaxed each glass's atoms and volume at 0 K. So fast a quench leaves more disorder than a real glass has, and the composition may really crystallise or unmix.", "cell": "Number 3 of 4. One cell's values scatter about the glass's.", "atoms_in_the_cell": {"B": 12, "Fe": 88}, "structure": {"method": "A learned potential's quench, relaxed in r²SCAN by VASP.", "cubic_cell_side_angstrom": 10.387, "positions_angstrom": {"B": [[4.33, 4.47, 8.18], [8.8, 7.26, 7.52], [10.14, 8.79, 10.2], [4.48, 2.08, 4.38], [6.8, 10.06, 6.36], [7.82, 7.07, 4.4], [0.21, 9.21, 4.92], [1.71, 6.76, 8.86], [4.62, 0.52, 10.32], [2.27, 0.54, 2.34], [9.4, 4.34, 5.12], [4.03, 7.73, 0.9]], "Fe": [[3.08, 7.86, 7.37], [4.38, 8.73, 9.34], [4.17, 7.8, 5.13], [5.67, 4.71, 9.88], [1.67, 9.6, 6.58], [7.43, 2.7, 8.7], [0.98, 3.01, 10.2], [7.04, 10.15, 2.75], [9.81, 7.27, 1.31], [4.75, 3.1, 1.22], [1.58, 7.7, 4.87], [7.49, 5.99, 8.74], [3.32, 0.45, 8.5], [3.53, 0.85, 5.86], [1.14, 5.44, 0.47], [2.3, 3.87, 2.03], [0.5, 4.27, 3.69], [7.46, 5.07, 5.05], [9.74, 6.42, 5.23], [6.28, 4.27, 7.32], [1.62, 8.86, 9.01], [3.31, 9.72, 3.81], [7.02, 8.63, 8.03], [0.98, 4.3, 6.08], [7.71, 1.0, 4.95], [9.31, 1.96, 10.14], [0.97, 6.37, 2.82], [10.17, 2.33, 4.8], [4.05, 5.6, 1.54], [0.69, 1.95, 2.33], [8.18, 0.69, 7.53], [10.04, 6.82, 9.29], [6.06, 9.33, 0.55], [4.44, 4.04, 3.56], [5.97, 0.27, 8.71], [7.37, 7.62, 2.23], [0.78, 0.13, 0.58], [4.84, 5.52, 5.84], [9.71, 9.07, 8.12], [8.23, 2.96, 6.27], [2.83, 1.65, 0.42], [8.07, 5.72, 0.73], [2.82, 5.5, 7.2], [9.28, 4.34, 9.56], [5.85, 1.66, 6.81], [8.64, 1.55, 2.01], [2.43, 2.7, 4.2], [5.88, 6.92, 0.29], [3.16, 4.14, 10.04], [5.11, 8.6, 2.67], [1.41, 0.49, 4.37], [0.62, 7.16, 7.09], [8.37, 10.3, 9.73], [8.1, 7.98, 10.08], [10.02, 0.44, 6.21], [0.99, 4.84, 8.48], [6.46, 4.77, 2.35], [6.27, 2.17, 2.92], [4.91, 9.35, 6.86], [7.4, 3.37, 0.74], [3.2, 9.62, 0.98], [5.77, 6.45, 3.8], [9.14, 5.12, 7.2], [10.09, 2.75, 7.83], [7.01, 6.89, 6.39], [6.67, 8.71, 4.66], [0.7, 0.77, 8.61], [3.53, 6.42, 9.63], [8.99, 9.57, 1.48], [6.59, 1.22, 0.56], [3.08, 7.44, 2.82], [6.13, 3.21, 5.04], [5.42, 0.28, 4.56], [9.39, 8.13, 3.55], [4.91, 2.48, 9.1], [2.49, 2.89, 8.22], [8.3, 3.31, 3.57], [3.82, 3.34, 6.21], [5.21, 6.67, 7.99], [1.53, 1.84, 6.44], [8.7, 8.79, 5.95], [2.67, 5.47, 4.49], [9.51, 0.12, 3.73], [8.82, 5.69, 3.09], [4.56, 0.74, 2.14], [9.83, 3.97, 1.55], [1.07, 9.11, 2.66], [1.84, 7.68, 0.65]]}}, "density": {"method": "The volume that VASP's r²SCAN gave after the learned potential's quench.", "known_error": "Against 31 measured amorphous metals it was 3% high on average, and its root-mean-square error in a change was 9%.", "g_per_cm3": 7.47}}